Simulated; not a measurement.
{"formula": "Cr2O5", "space_group": "P-1", "property": "magnetic ordering temperature, exchange couplings and magnons", "method": {"name": "r²SCAN linear response, with a classical Monte Carlo", "program": "The DFT code and UppASD 6.0.2"}, "notes": ["The spins are turned slightly, with all the electrons free to relax, and the energy is mapped on E = −Σ J e·e over pairs of unit vectors, so a positive J favours parallel spins.", "The magnons are from linear spin-wave theory without anisotropy.", "The response leaves out the U with which the crystal was relaxed.", "The Curie–Weiss temperature is much rougher than an ordering temperature, and can have the wrong sign where couplings compete.", "A coupling's neighbours are the number of such pairs that an atom of its first site has, on average.", "With the same couplings, quantum spins S would have mean-field and Curie–Weiss temperatures (S + 1)/S times as large as these classical ones.", "An element's sites are numbered as they come in the structure.", "The remaining notes are on the crystal's structure and ground state.", "r²SCAN+U+rVV10 can choose the wrong magnetic order, or give one to a crystal that really has none."], "caution": "The crystal's structure or ground state is in some doubt; see the notes after the results.", "structure": {"cell": {"a": 4.702, "b": 6.168, "c": 6.477, "alpha": 77.2, "beta": 88.82, "gamma": 87.67}, "sites": [["Cr", "2i", 0.3702, 0.1917, 0.3385], ["Cr", "2i", 0.3898, 0.7302, 0.1803], ["O", "2i", 0.058, 0.7409, 0.1756], ["O", "2i", 0.0424, 0.2064, 0.3601], ["O", "2i", 0.4914, 0.885, 0.3773], ["O", "2i", 0.5007, 0.4634, 0.3084], ["O", "2i", 0.4378, 0.206, 0.0571]], "relaxed_in": "r²SCAN+U+rVV10 (U = 1 eV on Cr)", "starting_structure": "a guess, made by putting other elements into another crystal's structure, and relaxing or resizing it with learned potentials"}, "values": {"neel_temperature_K": 81, "mean_field_temperature_K": 250, "curie_weiss_temperature_K": -104, "model_keeps_the_order": true, "magnon_bandwidth_meV": 184, "fastest_magnon_speed_km_per_s": 36, "slowest_magnon_speed_km_per_s": 11, "mean_spins_with_what_they_induce_μB": {"Cr2": 0.77, "Cr1": 0.8}, "chief_couplings": [{"pair": "Cr1–Cr1", "distance_Å": 3.02, "neighbours": 1, "spins": "parallel", "J_meV": 3.6}, {"pair": "Cr2–Cr1", "distance_Å": 3.23, "neighbours": 1, "spins": "parallel", "J_meV": 4.5}, {"pair": "Cr2–Cr1", "distance_Å": 3.26, "neighbours": 1, "spins": "opposed", "J_meV": -42.1}, {"pair": "Cr2–Cr1", "distance_Å": 3.47, "neighbours": 2, "spins": "parallel", "J_meV": 6.3}, {"pair": "Cr2–Cr1", "distance_Å": 4.77, "neighbours": 1, "spins": "parallel", "J_meV": 0.34}, {"pair": "Cr2–Cr2", "distance_Å": 3.79, "neighbours": 1, "spins": "parallel", "J_meV": 1.3}, {"pair": "Cr2–Cr2", "distance_Å": 4.15, "neighbours": 1, "spins": "opposed", "J_meV": -5.5}]}, "measured": ["Measured on Cr2O5 (phase not stated): Curie-Weiss temperature -140 K.", "Measured on Cr2O5 (phase not stated): Néel temperature 100 K."], "ground_state": {"method": "r²SCAN+U+rVV10", "program": "dft", "energy_above_hull_meV_per_atom": 169, "magnetic_order": "antiferromagnetic"}, "notes_on_the_results": {"notes": ["In this calculation it is an insulator. The moment on O2 (0.12 μB) counts as induced, and not as a spin. Induced moments are by Hirshfeld's partitioning.", "All of one atom's couplings add up to: Cr2 +64.8, Cr1 +64.4 meV. In such a sum each counts as positive where it favours this order. The model fades them out between 7 and 14 Å, and each sum is of the faded ones, though the chief couplings are given whole. In the model, parallel spins lie 46 meV per spin above this order, with the structure held.", "In the model this order is stable against every small turn, so no spiral, canting or other order lies lower.", "The response is on a k-mesh of 80 points, with a smearing of 0.05 eV.", "For Cr, Mn, Fe and Ni, r²SCAN's couplings are usually too strong (judging by Alaei et al., arXiv:2504.15764). Classical spins order too low, which partly hides that in the temperature.", "The remaining notes are on the crystal's structure and ground state.", "The crystal's relaxation moved far from the starting structure.", "Another structure of this formula, one from the Materials Project in space group Pmmn, lies 58 meV per atom below the crystal.", "In our tests on oxides of tetravalent or pentavalent Cr, so narrow a gap in r²SCAN with a U was typically a quarter of HSE06's. So it may be several times too narrow, though the only one that we could set against measurement was too wide."]}, "run_times": {"this_property": ["r²SCAN single point (28 atoms, 48 k-points, spin-polarised, light settings): 49 s on 16 vCPUs (Intel Xeon).", "r²SCAN single point with exchange couplings (28 atoms, 80 k-points, spin-polarised): 8.7 min on 16 vCPUs (Intel Xeon).", "UppASD, classical Heisenberg Monte Carlo temperature scan with the model's ground state and spin waves (8 spins and 1,018 couplings per cell, supercells of some thousands of spins): 2.3 min on 2 vCPUs (AMD EPYC).", "Together these used 2.6 vCPU-hours."]}}